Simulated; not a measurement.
{"formula": "Ni5Ga2Sn", "space_group": "I4/mmm", "property": "Mössbauer parameters", "of": {"nucleus": "119Sn"}, "method": {"name": "r²SCAN", "program": "dft", "known_error": "In our tests its isomer shifts missed 27 measured ones by 0.12 mm/s on average, and its splittings were typically a quarter off, and too large for tin(II)."}, "notes": ["The parameters are for atoms at rest. Velocities are for the γ ray of 23.87 keV. The splitting has the sign of eQVzz, for the excited level's tabulated quadrupole moment Q of −132 mb (Stone, IAEA, INDC(NDS)-0833, 2021).", "The isomer shift is against CaSnO₃ or SnO₂, from the density at the nucleus by a straight line that is fitted to the measured shifts of 27 sites. How well it ranks similar crystals hasn't been tested.", "Spin–orbit coupling is left out, which can move the gradients at and beside Sn. In our tests it moved some heavy elements' by next to nothing, and Bi's in Bi₂Se₃ by over half."], "structure": {"cell": {"a": 3.757, "c": 13.902}, "sites": [["Ni", "2a", 0, 0, 0], ["Ni", "8g", 0, 0.5, 0.1329], ["Ga", "4e", 0, 0, 0.2454], ["Sn", "2b", 0, 0, 0.5]], "relaxed_in": "r²SCAN", "starting_structure": "a calculated one from the Alexandria database"}, "values": {"sites": {"Sn": {"isomer_shift_mm_per_s": 1.36, "quadrupole_splitting_mm_per_s": -0.17, "Vzz_1e21_V_per_m2": 2.11, "asymmetry": 0, "Vzz_axis": "along c"}}}, "ground_state": {"method": "r²SCAN", "program": "dft", "energy_above_hull_meV_per_atom": 65, "magnetic_order": "none"}, "notes_on_the_results": {"notes": ["By Löwdin's projections, Sn's valence shell holds 1.44 s and 3.02 p electrons, of which the p orbital along the axis of Vzz holds 0.97 electrons, and the two across it 1.02 each on average. These counts move charge from anions to cations, so they compare only between sites with like neighbours, and to about 0.03 electron. In our tests an imbalance of under 0.2 electron followed the gradient poorly. In a few test crystals an s electron was worth about +3.6 mm/s of shift, and a p electron −0.4."]}, "run_times": {"this_property": ["r²SCAN single point with electric field gradients (8 atoms, 4,096 k-points): 19 s on 16 vCPUs (AMD EPYC).", "r²SCAN single point with electric field gradients (8 atoms, 1,944 k-points): 42 s on 4 vCPUs (Intel Xeon).", "r²SCAN single point (8 atoms, 1,125 k-points): 40 s on 4 vCPUs (Intel Xeon).", "Together these used 11 vCPU-minutes."]}}